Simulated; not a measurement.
{"material": "A free film of wurtzite (P6₃mc) GaN with (10-10) faces, 6 layers of cations thick, in a 2×1 cell, at its crystal's own lattice, bare, doped with 1 × (1 In for Ga) in the cell", "series": ["A free film of wurtzite (P6₃mc) GaN with (10-10) faces, 6 layers of cations thick, in a 2×1 cell, at its crystal's own lattice, bare, doped with 1 × (a dopant's neutral group) in the cell. What changes is the dopant."], "method": "Plane-wave PAW DFT in VASP 6.6.1, with static nuclei and a 600 eV cutoff, on a neutral periodic film of Ga23InN24 with 14 Å of vacuum and a dipole correction. It was cut from the crystal's r²SCAN+rVV10 structure (indexed on a cell of 3.185, 3.185 and 5.188 Å at 90.0°, 90.0° and 120.0°), with a face of 6.369 × 5.188 Å at 90.0°. Energies are on a 3×2 k-mesh that is shifted off Γ. Levels are on a 3×4 one with Γ, which can miss a band's edge, and so are HSE06's energies, as differences from r²SCAN+rVV10's. One-shot HSE06 is HSE06's energy and levels on r²SCAN+rVV10's orbitals, without self-consistency. There is no vibrational energy, substrate or electrode. The cell has 24 cation sites, 4 in each layer, so the dopants aren't dilute. At each depth the learned potential PET-MAD, with an electrostatic term of ours, searched their sites and surroundings, from the undoped film's r²SCAN+rVV10 structure. The dopants stay in the named layers of cations, or for an anion beside them, and anything that only balances their charge may lie about a layer further. The middle is only 2 layers under a face's, so it isn't the bulk. It is both central layers, which dopants may share, so the sign of the vacuum's step there can depend on which the search took. r²SCAN+rVV10 relaxed the lowest few, with every atom free and steps from PET-MAD, and the other functionals' values are single points on the lowest that keeps the phase, or failing that the lowest. For the solution energy the undoped film takes up 1 cation of wurtzite InN and gives off 1 cation of wurtzite GaN. By our own mark, a doped film keeps its phase if the bonds of the half of its cations that lie furthest from the dopants are, as vectors, within 0.16 Å of the undoped film's on average.", "known_errors": ["r²SCAN+rVV10's segregation energies, against 4 estimated from annealed surfaces (Y in ZrO2 and Al2O3, Ca in MgO and Mg in Al2O3): 143% off on average (our mark is 50%), and 3 are too large in size; 4 of 4 have the right sign. This missed our marks. Their trends across dopants, and the solution energies, are unchecked.", "The crystals' ionisation energies in HSE06, one-shot or self-consistent, against 9 from photoemission on oxides and GaN: 7% off on average (our mark is 10%), and 3 are too large in size; the changes between them are 71% off (mark 50%), and 24 of 27 go the right way. This missed our marks.", "A search with twice the effort, from another seed, found a lower form, by over 0.05 eV a cell, in 3 of 35 of the dopants' depths that keep their phase. The largest gain was 1.05 eV a cell, or 70% of their mean solution energy.", "In PBEsol, Quantum ESPRESSO's energies for each area differ from VASP's by 1.1% on average, in 82 of our bare films.", "On average over the 22 of our bare GaN films that had both, one-shot HSE06 differs from self-consistent HSE06 by 0.2% in the energy for each area, +0.15 eV (+2.4%) in the ionisation energy and -0.00 eV (-0.1%) in the gap.", "A dopant's own empty level may be further off. One-shot gaps are wider than self-consistent ones by 10% in TiO2, 32% in CeO2, and within 5% of them in our other compounds that had both.", "A doped film often has several nearly tied forms, and which is lowest can change the vacuum's step by 1 eV, or as much as its whole size."], "thickness_at_the_crystal's_density_nm": 1.65, "segregation_energy_eV_per_In": {"about": "The film's energy with the dopants there, over that with them in its middle.", "in the top layer": {"r²SCAN+rVV10": -0.25, "r²SCAN": -0.246, "PBEsol": -0.207, "LDA": -0.178, "one-shot HSE06": -0.176, "methods_agree_on_the_sign": "yes"}, "in the second layer": {"r²SCAN+rVV10": -0.082, "r²SCAN": -0.084, "PBEsol": -0.085, "LDA": -0.088, "one-shot HSE06": -0.079, "methods_agree_on_the_sign": "yes"}}, "about_the_edges": "Against the vacuum beside each face. The film's own edges are its last filled and first empty levels, wherever in the film they lie.", "the_undoped_film's_own_edges_eV": {"r²SCAN+rVV10": {"top": {"ionisation_energy": 5.92, "electron_affinity": 3.95}, "bottom": {"ionisation_energy": 5.92, "electron_affinity": 3.95}, "gap": 1.97}, "one-shot HSE06": {"top": {"ionisation_energy": 6.5, "electron_affinity": 3.63}, "bottom": {"ionisation_energy": 6.5, "electron_affinity": 3.63}, "gap": 2.87}}, "about_the_sites": "Coordinations are Hoppe's effective ones, with their weighted bond lengths, and charges are Bader's.", "with_the_dopants": {"in the top layer": {"search": "PET-MAD relaxed 176 starts, of which 0 left the phase, and r²SCAN+rVV10 relaxed 1. Of PET-MAD's starts, 2 came from the forms that like dopants or hosts take.", "r²SCAN+rVV10_change_in_the_bonds_far_from_them_A": 0.0, "that_change_in_each_layer_from_the_top_A": [0.15, 0.02, 0.0, 0.0, 0.0, 0.0], "solution_energy_eV_per_In": {"r²SCAN+rVV10": 0.099, "r²SCAN": 0.135, "PBEsol": 0.122, "LDA": 0.065, "one-shot HSE06": 0.184, "methods_agree_on_the_sign": "yes"}, "change_from_the_undoped_film_in_the_top's_vacuum_over_the_bottom's_eV": {"r²SCAN+rVV10": -0.51, "r²SCAN": -0.52, "PBEsol": -0.44, "LDA": -0.44}, "the_film's_own_edges_eV": {"r²SCAN+rVV10": {"top": {"ionisation_energy": 5.38, "electron_affinity": 3.9}, "bottom": {"ionisation_energy": 5.89, "electron_affinity": 4.41}, "gap": 1.48}, "one-shot HSE06": {"top": {"ionisation_energy": 5.95, "electron_affinity": 3.65}, "bottom": {"ionisation_energy": 6.46, "electron_affinity": 4.16}, "gap": 2.3}}, "r²SCAN+rVV10_sites": [{"what": "In", "depth_under_the_top_layer_A": -0.55, "coordination": 3.0, "bond_A": 2.085, "bader_charge_e": 1.46}]}, "in the second layer": {"search": "PET-MAD relaxed 176 starts, of which 0 left the phase, and r²SCAN+rVV10 relaxed 2. Of PET-MAD's starts, 2 came from the forms that like dopants or hosts take. The others ended +0.11 eV from this one.", "r²SCAN+rVV10_change_in_the_bonds_far_from_them_A": 0.0, "that_change_in_each_layer_from_the_top_A": [0.09, 0.11, 0.03, 0.01, 0.0, 0.0], "solution_energy_eV_per_In": {"r²SCAN+rVV10": 0.267, "r²SCAN": 0.297, "PBEsol": 0.244, "LDA": 0.155, "one-shot HSE06": 0.281, "methods_agree_on_the_sign": "yes"}, "change_from_the_undoped_film_in_the_top's_vacuum_over_the_bottom's_eV": {"r²SCAN+rVV10": -0.18, "r²SCAN": -0.18, "PBEsol": -0.16, "LDA": -0.16}, "the_film's_own_edges_eV": {"r²SCAN+rVV10": {"top": {"ionisation_energy": 5.74, "electron_affinity": 3.92}, "bottom": {"ionisation_energy": 5.91, "electron_affinity": 4.1}, "gap": 1.81}, "one-shot HSE06": {"top": {"ionisation_energy": 6.3, "electron_affinity": 3.62}, "bottom": {"ionisation_energy": 6.48, "electron_affinity": 3.8}, "gap": 2.68}}, "r²SCAN+rVV10_sites": [{"what": "In", "depth_under_the_top_layer_A": 2.27, "coordination": 3.9, "bond_A": 2.125, "bader_charge_e": 1.54}]}, "in the middle": {"search": "PET-MAD relaxed 177 starts, of which 0 left the phase, and r²SCAN+rVV10 relaxed 1. Of PET-MAD's starts, 3 came from the forms that like dopants or hosts take.", "r²SCAN+rVV10_change_in_the_bonds_far_from_them_A": 0.01, "that_change_in_each_layer_from_the_top_A": [0.03, 0.06, 0.11, 0.03, 0.01, 0.01], "solution_energy_eV_per_In": {"r²SCAN+rVV10": 0.35, "r²SCAN": 0.381, "PBEsol": 0.329, "LDA": 0.243, "one-shot HSE06": 0.36, "methods_agree_on_the_sign": "yes"}, "change_from_the_undoped_film_in_the_top's_vacuum_over_the_bottom's_eV": {"r²SCAN+rVV10": -0.1, "r²SCAN": -0.1, "PBEsol": -0.09, "LDA": -0.09}, "the_film's_own_edges_eV": {"r²SCAN+rVV10": {"top": {"ionisation_energy": 5.82, "electron_affinity": 3.95}, "bottom": {"ionisation_energy": 5.92, "electron_affinity": 4.05}, "gap": 1.87}, "one-shot HSE06": {"top": {"ionisation_energy": 6.39, "electron_affinity": 3.64}, "bottom": {"ionisation_energy": 6.49, "electron_affinity": 3.74}, "gap": 2.75}}, "r²SCAN+rVV10_sites": [{"what": "In", "depth_under_the_top_layer_A": 5.01, "coordination": 4.0, "bond_A": 2.113, "bader_charge_e": 1.57}]}}, "r²SCAN+rVV10_structure_with_the_dopants_in_the_top_layer": {"cell_A": [[6.369, 0.0, 0.0], [0.0, 5.188, 0.0], [0.0, 0.0, 28.8]], "fractional_positions": {"N": "0.0012 0.9183 0.7569; 0.5011 0.8736 0.7536; 0.7427 0.3677 0.7201; 0.2595 0.3677 0.7201; 0.7517 0.8747 0.6579; 0.2501 0.8747 0.6579; 0.0010 0.3726 0.6251; 0.5009 0.3731 0.6250; 0.5008 0.8733 0.5619; 0.0008 0.8732 0.5618; 0.2508 0.3728 0.5296; 0.7509 0.3728 0.5296; 0.2508 0.8729 0.4660; 0.7508 0.8729 0.4660; 0.0008 0.3734 0.4339; 0.5008 0.3734 0.4339; 0.0007 0.8730 0.3703; 0.5007 0.8730 0.3702; 0.7507 0.3755 0.3381; 0.2507 0.3755 0.3381; 0.2507 0.8699 0.2740; 0.7508 0.8699 0.2740; 0.5007 0.3752 0.2431; 0.0007 0.3752 0.2431", "In": "0.0011 0.5213 0.7559", "Ga": "0.5011 0.5296 0.7425; 0.7485 0.9962 0.7244; 0.2538 0.9962 0.7243; 0.2500 0.5004 0.6558; 0.7519 0.5004 0.6558; 0.5009 0.9955 0.6262; 0.0009 0.9953 0.6261; 0.5008 0.4968 0.5612; 0.0008 0.4969 0.5611; 0.2509 0.9960 0.5300; 0.7507 0.9960 0.5300; 0.2508 0.4959 0.4657; 0.7508 0.4959 0.4657; 0.0008 0.9971 0.4344; 0.5008 0.9971 0.4344; 0.0007 0.4950 0.3696; 0.5007 0.4950 0.3696; 0.2507 0.0013 0.3398; 0.7507 0.0013 0.3398; 0.7507 0.4940 0.2711; 0.2507 0.4940 0.2711; 0.5007 0.0289 0.2519; 0.0007 0.0289 0.2519"}}, "run_times": ["a crystal's r²SCAN+rVV10 relaxation in VASP, with steps from PET-MAD (4 atoms): 391 s on 8 vCPUs (AMD EPYC).", "a search of the faces with the learned potential PET-MAD, 4 runs (24 to 48 atoms): 117 to 303 s each on 16 vCPUs (AMD EPYC, Intel Xeon).", "a film's r²SCAN+rVV10 relaxation in VASP, with steps from PET-MAD, 7 runs (24 to 48 atoms): 318 to 1,258 s each on 16 vCPUs (AMD EPYC, Intel Xeon).", "a search of the dopants' sites with the learned potential PET-MAD, 6 runs (48 atoms): 53 to 106 s each on 32 vCPUs (AMD EPYC, Intel Xeon).", "a search of the dopants' sites with the learned potential PET-MAD, 3 runs (48 atoms): 42 to 55 s each on 8 vCPUs (AMD EPYC, Intel Xeon).", "a film's single points in VASP, in r²SCAN+rVV10, r²SCAN, PBEsol and the LDA, with Bader's charges by critic2, 4 runs (48 atoms): 1,312 to 2,034 s each on 16 vCPUs (AMD EPYC).", "a film's one-shot HSE06 single point in VASP, after one in r²SCAN+rVV10, 4 runs (48 atoms): 2,142 to 2,968 s each on 16 vCPUs (AMD EPYC).", "a crystal's single points in VASP, in r²SCAN+rVV10, r²SCAN, PBEsol and the LDA, with Bader's charges by critic2, 2 runs (4 to 8 atoms): 254 to 286 s each on 8 vCPUs (AMD EPYC).", "a crystal's one-shot HSE06 single point in VASP, after one in r²SCAN+rVV10 (8 atoms): 245 s on 16 vCPUs (Intel Xeon).", "a crystal's r²SCAN+rVV10 relaxation in VASP, with steps from PET-MAD (4 atoms): 1,957 s on 16 vCPUs (AMD EPYC).", "a crystal's single points in VASP, in r²SCAN+rVV10, r²SCAN, PBEsol and the LDA, with Bader's charges by critic2 (4 atoms): 720 s on 16 vCPUs (AMD EPYC).", "a crystal's one-shot HSE06 single point in VASP, after one in r²SCAN+rVV10, 2 runs (4 atoms): 320 to 499 s each on 8 vCPUs (AMD EPYC, Intel Xeon)."]}